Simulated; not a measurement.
{"formula": "ZnMnF6", "space_group": "P-31c", "property": "band gap", "method": {"name": "HSE06, without phonons or spin–orbit coupling", "program": "dft", "known_error": "In our tests on 44 magnetic insulators of 3d metals, HSE06 missed the measured gap, mostly an edge of absorption, by 0.7 eV on average, and was usually too wide."}, "notes": ["The least direct gap is taken within one spin.", "HSE06's band edges were sought on its k-mesh, at points where the ground state's bands lie at or near their edges, and where its own levels pointed to a narrower gap. So a place that symmetry doesn't fix is usually taken from those bands, and is only rough.", "Excitations within a partly filled d shell can absorb light far below this gap.", "Coordinates of k are in the reciprocal axes of the conventional cell.", "The remaining notes are on the crystal's structure and ground state.", "r²SCAN+U can choose the wrong magnetic order, or give one to a crystal that really has none."], "caution": "The crystal's structure or ground state is in some doubt; see the notes after the results.", "structure": {"cell": {"a": 4.831, "c": 9.017}, "sites": [["Zn", "2c", "1/3", "2/3", 0.25], ["Mn", "2b", 0, 0, 0], ["F", "12i", 0.0167, 0.314, 0.1168]], "relaxed_in": "r²SCAN+U (U = 1.7 eV on Mn)", "starting_structure": "a calculated one from the Alexandria database"}, "values": {"band_gap_eV": 4.8, "gap_type": "between opposite spins", "valence_top_at": "near k = (0.67, −0.33, 0.2)", "conduction_bottom_at": "M", "least_direct_gap_eV": 4.83, "least_direct_gap_at": "M", "sizes_of_the_largest_moments_within_atomic_spheres_μB": {"Mn": 2.54}}, "ground_state": {"method": "r²SCAN+U", "program": "dft", "energy_above_hull_meV_per_atom": 8, "band_gap_eV": 3.19, "magnetic_order": "ferromagnetic", "kind_of_order_is_decided_in_this_method": false}, "notes_on_the_results": {"notes": ["The valence top is in the minority spin, and the conduction bottom in the other.", "The remaining notes are on the crystal's structure and ground state.", "The crystal lies 8 meV per atom above another structure of this formula, one from the Materials Project in space group R-3.", "The magnetic order is undecided, since the lowest states are too close to rank with confidence.", "The gap depends on the order: in r²SCAN+U and on the same k-points, another state, with opposed spins and no net moment, has a gap that is 0.14 eV wider."]}, "run_times": {"this_property": ["HSE06 single point with band energies (16 atoms, 32 k-points, bands at 1 k-point, spin-polarised): 18 s on 16 vCPUs (AMD EPYC)."]}}